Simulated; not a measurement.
{"formula": "LaPt", "space_group": "Cmcm", "property": "core-level shift in X-ray photoemission", "of": {"line": "La 3d", "reference": "fcc lanthanum, in space group 225"}, "method": {"name": "r²SCAN without spin–orbit coupling, with a core electron lifted to the Fermi level on one atom in a supercell of 48 atoms, and the valence electrons relaxed (ΔSCF). Our own script subtracts the reference crystal's result", "program": "VASP 6.6.1", "known_error": "We have set no line of La against a measurement, and it may miss by more than other elements' did. In our tests on 43 lines of metals it missed the measured shifts by 0.3 eV on average, and Pd's and Pt's in intermetallics were about 0.6 too high."}, "notes": ["A real line of La is often split, since a hole can change the filling of the f shell or couple to it, and this gives only one energy for it. The shell needn't screen the hole here as it does in the reference, which can itself shift the line by 1 eV or more. In our tests, a second code's shift was 0.7 eV lower than VASP's for La in LaN, and 1.2 for Ce in CeO₂.", "A positive shift is a higher binding energy than the reference's. The initial-state part is from the level's depth in the ground state, and the screening part is positive where the hole is screened less well than in the reference. Satellites, vibrations and surfaces are left out.", "The level's depth is from the crystal's own cell, and the screening part from two runs of the supercell with the same settings, with the hole and without. There the hole's atom is a species of its own, and the others may have softer PAW files.", "The reference was calculated at its structure as relaxed in r²SCAN."], "values": {"binding_energy_shift_eV": 0.35, "initial_state_part_eV": -0.33, "screening_part_eV": 0.68, "counted_from": "the Fermi level", "reference_counted_from": "the Fermi level"}, "structure": {"cell": {"a": 3.987, "b": 11.176, "c": 4.541}, "sites": [["La", "4c", 0, 0.1352, 0.25], ["Pt", "4c", 0, 0.4081, 0.25]], "relaxed_in": "r²SCAN", "starting_structure": "a calculated one from the Materials Project"}, "ground_state": {"method": "r²SCAN", "program": "our DFT code", "energy_above_hull_meV_per_atom": 0, "magnetic_order": "none"}, "repeats": [{"of": "a core-hole calculation", "report": ["Shifts of La 3d5/2 by our DFT code in r²SCAN, with a hole in the same supercell and on the same scale: La +0.20 eV. Their zero is corrected by VASP's finer mesh of k-points, so this doesn't check where that lies. Less VASP's initial-state estimate, they leave a mean screening shift of +0.53 eV. Whether the crystal is treated as a metal is taken from VASP.", "The second screening shift is our DFT code's whole shift less VASP's initial-state estimate, so it includes any difference between the codes' ground-state levels."], "run_times": {"this_calculation": ["Our DFT code, r²SCAN ΔSCF core-level binding energy from a ground state and a core-hole run, 2 runs (3×3×3 k-mesh): 30 s (27 atoms) and 5.3 min (48 atoms) on 16 vCPUs (AMD EPYC)."]}}], "notes_on_the_results": {"notes": ["Only the shift is given, since we have no measured line of the reference to set a scale."]}, "run_times": {"this_property": ["Its runs, timed or not, include those on its reference."]}}